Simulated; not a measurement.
{"defect": "C in place of Si", "passivant": "H", "place": "3.6 Å into the Si from interface 1, Si(001) under SiO₂", "stack": "SiO₂ on Si(001) (model 3)", "series": ["H beside an impurity on one Si site of Si (at Si85) in a stack of SiO₂ on Si(001) (model 3), by the impurity"], "model": "The clean cell has 208 atoms and is 10.9 × 10.9 Å in the plane. It repeats 18 Å of Si and 12 Å of amorphous SiO₂, with no vacuum. In the plane the Si has r²SCAN's lattice constant (a = 5.444 Å). The film is one small, fully bonded network of about 2.2 g/cm³, which stands in for the glass. The channel's atoms with one, two and three bonds to O number 2, 5 and 2 at interface 1, and 2, 5 and 0 at interface 2. The cell is one of 48 networks that were annealed by switching bonds under a model of springs, with six H atoms on chosen sorts of site. The learned potential PET-MAD relaxed the lowest, and r²SCAN chose among eight for a low energy, a clean gap, a small field in the channel and a usual density. The cell was aged until 47 anneals and pushes with PET-MAD proposed nothing that r²SCAN put 0.01 eV lower. r²SCAN then relaxed its atoms and its period. A real interface has many local structures, and this is only one. The disorder of so small a cell leaves a built-in field of about 0.5 V/nm in the film, in HSE06, which shifts its levels with depth.", "method": "Plane-wave PAW DFT in our DFT code, with waves that fade out about a cutoff of 510 eV and end at 561, the one k-point (¼, ¼, ¼) and 0.01 eV of Gaussian smearing. The meta-GGA r²SCAN and the screened hybrid HSE06 each relaxed all the atoms, at a fixed lattice. The learned potential PET-MAD, which knows no charge, relaxed 46 starts of the bare defect and 82 with the passivant, and proposed their forms. Rough neutral single points, and then the relaxed states' orbitals, suggested which charges could be stable with the Fermi level between about -0.2 and 1.4 eV on HSE06's scale below. No charge past ±4 was tried, nor past ±2 in a cell that differs from the clean one only by an O atom or an added H. r²SCAN relaxed the likeliest forms, and any that were built by rule, with the charge 0, −1 or −2 when bare and +1, 0, −1, −2 or −3 with the passivant. In each charge that the bare defect or the passivated one held, it also relaxed any new form among the lowest two that another learned potential found from those forms and 32 or more distortions. For the bare and the passivated defect that search had two rounds, whose starts and forms are counted together, repeats included. The second had more and other distortions, and handed up to twice as many forms to r²SCAN. HSE06 relaxed the lowest of them, and further starts. Each charge's lowest state was then solved again with a free spin and a search for lower electronic states. A charge counts only if it stays at the defect, and its periodic images are removed by this study's own solution of Komsa and Pasquarello's model for layered dielectrics. The single points are only of the charges that HSE06 holds. So small a cell can't show a shallow level. A layer's band edges are calculated apart, in the same functional on a k-mesh, and lined up by the potential at its inner atoms. They are the bulk material's, and lack a thin layer's confinement, though a monolayer's are those of the lone sheet. A crystal's have r²SCAN's shift from spin–orbit coupling, which nothing else has, and a glass's lie in the tails of its bands. No energy has vibrations or temperature.", "known_errors": "Against 10 measured activation energies of H₂'s reaction with dangling bonds and of the H's loss, with zero-point terms, HSE06 was 0.35 eV off on average (16% of their size). That missed our marks, but beat predicting no change between like cases. The others' mean misses were: HISS 0.36 eV (17%), r²SCAN 0.39 eV (18%). At the Si and Ge of a channel, its barriers counted from H₂ in the gas were on average 0.33 eV too low (21%), and its energies to free an H atom 0.48 eV too high (18%). Some of the measured barriers count from H₂ dissolved in the oxide, which could move that first error by 0.1 eV (6%) either way. Those are all in Si, SiGe, SiC or SiO₂, and no other material's, passivant's or step's energy was checked. r²SCAN's anharmonic X–H stretches were on average 2.6% from 12 measured ones, some of them on free surfaces. That failed our check, as it did no better between like cases than predicting no change. Against 10 measured levels of dangling bonds at Si and SiC under SiO₂, HSE06 was 0.58 eV off on average (28% of the gap). That failed our check, as it did no better between like cases than predicting no change. On Si its +1/0 levels were on average 0.31 eV too low (28%), and its 0/−1 levels 0.13 eV too high (12%). On SiC those of a C adatom over a second-layer C, which may not be the measured centre, were 2.01 eV too high (62%). Against 46 measured levels of main-group defects in bulk crystals, placed in the middle of such stacks' channels, HSE06 gave a value for 43, and was 0.13 eV off on average (7% of the gap). That missed our marks, but beat predicting no change between like cases. Against 24 measured levels of transition metals placed likewise, HSE06 was 0.18 eV off on average (13% of the gap). That passed our check. Against 9 measured levels in insulators, which are less surely assigned, HSE06 gave a value for 7, and was 0.54 eV off on average (8% of the insulator's calculated gap), mostly too low. That missed our marks, but beat predicting no change between like cases. Against 36 measured valence offsets at insulators, HSE06 was 0.73 eV off on average (36% of their size), mostly too low. That missed our marks, but beat predicting no change between like cases. HSE06's isotropic hyperfine couplings were a median of 22% from 9 measured ones. That missed our marks, but beat predicting no change between like cases. This stack's HSE06 barrier for holes from Si into amorphous SiO₂, as a mean over its interfaces, is 0.69 eV (15%) under the median of 4 laboratories' measurements. This stack's HSE06 barrier for electrons from the valence edge of Si into amorphous SiO₂, as a mean over its interfaces, is 0.55 eV (13%) under the median of 2 laboratories' measurements. A 4×4 k-mesh moved r²SCAN's formation energies of seven defects by up to 0.03 eV (about 1%) in a stack on Si that is 12 Å wide, and a Si vacancy's by 0.18 eV (about 5%) in one of 11 Å. The search for forms had one round unless the method says two, and it can miss a lower one, above all in a glass. After one round, a harder search put some charge over 0.1 eV lower in r²SCAN in 18 of 70 random defects, by 0.55 eV on average (19% of those formation energies) and up to 1.3. After two, a third round did so in 8 of 50 others, by 0.47 eV on average (23% of those formation energies) and up to 1.0. A state with fewer than two unpaired electrons had our DFT code's light search for lower electronic states, and its standard one lowered none of 180 such states. In 139 defects, VASP's r²SCAN levels on the same structures differed by 0.02 eV on average (0.8% of the first layer's HSE06 gap). In 73 cases drawn at random, a wider search from another seed found a passivated form over 0.1 eV lower in r²SCAN for 21, by up to 3.44 eV (74% of its binding energy). In 69 cases, VASP's r²SCAN binding energy on the same structures differed by 0.03 eV on average (0.5%).", "notes": ["The lone interstitial: In HSE06's charge +1 it brings the new bonds Si55–H209 and Si64–H209. In HSE06's charge −1 it brings the new bond Si64–H209.", "Bare: Other charges were tried only in r²SCAN, which gave none that HSE06 took up. This cell can't show a shallow level.", "With the passivant: At a level outside the gap of Si, one of the two charges would in time give its carrier to those bands. It stays at the defect here, since this thin cell's gap is wider or its own atoms hold it."], "conventions": "Edges, levels and orbitals count from each functional's own valence edge of Si, where that layer comes nearest to the bare defect, though a lone interstitial inside that layer counts from the edge at its own place. A built-in field makes that edge vary with depth, which moves any energy that changes the charge. A binding energy is what it takes to remove the passivant, and a reaction energy is negative where passivation gives energy off. An energy at an edge or at mid-gap has the Fermi level there in Si, and each defect in its lowest held charge. Atoms keep their numbers in the clean stack, added ones follow those, and z runs across the layers. Each near atom is at its periodic image nearest the defect, so a bond may cross the cell's edge. An IAO charge is an atom's charge in our DFT code's intrinsic atomic orbitals.", "band_edges_eV": {"HSE06": {"Si": {"valence": 0.0, "conduction": 1.13}, "amorphous SiO₂": {"valence": -3.42, "conduction": 4.05}}, "HISS": {"Si": {"valence": 0.0, "conduction": 1.41}, "amorphous SiO₂": {"valence": -3.92, "conduction": 4.62}}, "TASK": {"Si": {"valence": 0.0, "conduction": 1.0}, "amorphous SiO₂": {"valence": -3.23, "conduction": 5.27}}, "r²SCAN": {"Si": {"valence": 0.0, "conduction": 0.76}, "amorphous SiO₂": {"valence": -2.84, "conduction": 3.52}}, "G₀W₀ from HSE06, in the bulk crystal, on HSE06's scale, with no like correction to the defect's levels": {"known_error": "G₀W₀'s edges aren't shown to be better than the hybrids'. It has no vertex terms or vibrations, its gap of Si is 1.41 eV, or 26% over the 1.12 measured at room temperature, and a start from r²SCAN made seven crystals' gaps 6 to 15% narrower.", "Si": {"valence": -0.55, "conduction": 0.86}}}, "binding_energy_eV": {"against a free H atom": {"with both in charge 0": {"HSE06": 2.1, "HISS": 2.32, "r²SCAN": 2.13}, "at the valence edge": {"HSE06": 2.1, "HISS": 2.38, "r²SCAN": 2.13}, "at mid-gap": {"HSE06": 2.1, "HISS": 2.32, "r²SCAN": 2.13}, "at the conduction edge": {"HSE06": 2.38, "HISS": 2.55, "r²SCAN": 2.28}}, "against interstitial H, as found at one place 8.3 Å into the Si": {"at the valence edge, where HSE06 gives that the charge +1": {"HSE06": 0.72, "r²SCAN": 0.86}, "at mid-gap, where HSE06 gives that the charge +1": {"HSE06": 1.28, "r²SCAN": 1.24}, "at the conduction edge, where HSE06 gives that the charge −1": {"HSE06": 1.38, "r²SCAN": 1.34}}}, "reaction_energy_at_mid-gap_eV": {"exchanging atoms with H₂ molecules": {"HSE06": 0.16, "HISS": -0.06, "r²SCAN": 0.21}}, "effect on the gap of Si": {"bare, it is neutral across the gap; with the passivant, it has a deep level in the gap": ["HSE06", "HISS", "TASK", "r²SCAN"]}, "lowest_held_charges_as_the_Fermi_level_rises_through_that_gap": {"bare": {"HSE06": ["0"], "HISS": ["0"], "TASK": ["0"], "r²SCAN": ["0"]}, "passivated": {"HSE06": ["0", "−1"], "HISS": ["+1", "0", "−1"], "TASK": ["0", "−1"], "r²SCAN": ["0", "−1"]}}, "charge_transition_levels_eV": {"bare": "No deep level was found.", "passivated": {"+1/0": {"HSE06": -0.02, "HISS": 0.06, "TASK": -0.3, "r²SCAN": -0.27}, "0/−1": {"HSE06": 0.85, "HISS": 1.17, "TASK": 0.66, "r²SCAN": 0.6}}}, "agreement_of_the_functionals": {"spread_of_the_binding_energy_at_mid-gap": "0.22 eV, or 10% of HSE06's binding energy", "all_give_the_reaction_with_the_elements_one_sign": false}, "bare_at_mid-gap_in_HSE06": [{"charge": "0", "net_spin_moment_mu_B": 0, "atoms": [{"atom": "C209", "bonds_angstrom": {"Si80": 1.983, "Si77": 2.002, "Si95": 2.013, "Si94": 2.014}, "bond_angles_degrees": [102.8, 106.9, 109.7, 110.6, 111.8, 114.7], "iao_charge": -0.82}, {"atom": "Si90", "bonds_angstrom": {"Si98": 2.284, "Si82": 2.355, "Si81": 2.414, "Si95": 2.542}, "bond_angles_degrees": [95.0, 104.2, 105.2, 106.8, 115.6, 130.5], "iao_charge": -0.14, "iao_charge_in_the_clean_stack": 0.47}, {"atom": "O108", "bonds_angstrom": {"Si97": 1.639, "Si98": 1.64}, "bond_angles_degrees": [139.1], "iao_charge": -0.9, "iao_charge_in_the_clean_stack": -0.89}, {"atom": "Si95", "bonds_angstrom": {"C209": 2.013, "Si84": 2.399, "Si90": 2.542}, "bond_angles_degrees": [92.2, 102.1, 119.7], "iao_charge": 0.25, "iao_charge_in_the_clean_stack": -0.11}, {"atom": "Si98", "bonds_angstrom": {"O203": 1.626, "O208": 1.634, "O108": 1.64, "Si90": 2.284}, "bond_angles_degrees": [106.0, 107.2, 107.7, 108.2, 110.6, 116.7], "iao_charge": 1.48, "iao_charge_in_the_clean_stack": 1.06}, {"atom": "Si103", "bonds_angstrom": {"Si96": 2.424, "Si105": 2.43, "Si125": 2.432}, "bond_angles_degrees": [93.8, 108.4, 113.3], "iao_charge": -0.18, "iao_charge_in_the_clean_stack": -0.19}], "new_bonds_angstrom": {"Si77–C209": 2.0, "Si80–C209": 1.98, "Si90–Si95": 2.54, "Si94–C209": 2.01, "Si95–C209": 2.01, "Si98–O108": 1.64}, "broken_bonds_angstrom": {"Si90–O108": 3.25, "Si95–Si98": 3.56, "Si95–Si103": 2.73}, "largest_move_of_a_host_atom_angstrom": {"within 5 Å": 0.97, "beyond": 1.37}, "included_correction_for_periodic_images_eV": 0.0}], "passivated_in_HSE06": [{"charge": "+1", "net_spin_moment_mu_B": 0, "atoms": [{"atom": "C209", "bonds_angstrom": {"H210": 1.098, "Si94": 1.964, "Si80": 1.97, "Si77": 1.975}, "bond_angles_degrees": [103.8, 104.2, 105.2, 112.3, 113.7, 116.1], "iao_charge": -0.81}, {"atom": "H210", "bonds_angstrom": {"C209": 1.098}, "iao_charge": 0.17}], "new_bonds_angstrom": {"Si77–C209": 1.98, "Si80–C209": 1.97, "Si94–C209": 1.96, "C209–H210": 1.1}, "largest_move_of_a_host_atom_angstrom": {"within 5 Å": 0.98, "beyond": 0.46}, "localised_orbitals": [{"eV": 0.39, "spin": "both", "filling": 0.0, "share_on_the_near_atoms": 0.53, "largest_shares": {"Si95": 0.3, "Si83": 0.09, "Si92": 0.08, "Si84": 0.06}}], "included_correction_for_periodic_images_eV": 0.04}, {"charge": "0", "net_spin_moment_mu_B": 1, "atoms": [{"atom": "C209", "bonds_angstrom": {"H210": 1.11, "Si94": 1.95, "Si80": 1.967, "Si77": 1.967}, "bond_angles_degrees": [102.9, 103.8, 104.0, 113.0, 113.7, 117.3], "iao_charge": -0.82}, {"atom": "H210", "bonds_angstrom": {"C209": 1.11}, "iao_charge": 0.16}, {"atom": "Si95", "bonds_angstrom": {"Si98": 2.263, "Si84": 2.317, "Si103": 2.326}, "bond_angles_degrees": [102.0, 114.1, 126.8], "iao_charge": -0.14, "iao_charge_in_the_clean_stack": -0.11}], "new_bonds_angstrom": {"Si77–C209": 1.97, "Si80–C209": 1.97, "Si94–C209": 1.95, "C209–H210": 1.11}, "largest_move_of_a_host_atom_angstrom": {"within 5 Å": 0.48, "beyond": 0.2}, "hirshfeld_spins": {"Si95": 0.49}, "hyperfine_couplings_MHz": [{"atom": "Si95", "isotope": "Si-29", "isotropic": -197.1, "principal_values": [-335.6, -128.5, -127.3]}, {"atom": "C209", "isotope": "C-13", "isotropic": 64.8, "principal_values": [58.9, 59.0, 76.4]}, {"atom": "H210", "isotope": "H-1", "isotropic": -19.9, "principal_values": [-36.0, -35.1, 11.4]}, {"atom": "Si98", "isotope": "Si-29", "isotropic": -8.0, "principal_values": [-12.1, -7.4, -4.4]}], "localised_orbitals": [{"eV": 1.14, "spin": "down", "filling": 0.0, "share_on_the_near_atoms": 0.62, "largest_shares": {"Si95": 0.3, "H210": 0.1}}], "included_correction_for_periodic_images_eV": 0.0, "near_atoms_angstrom": {"C209": [0.3, -0.31, -0.35], "H210": [-0.3, 0.31, 0.35], "Si94": [1.4, -1.42, 0.81], "Si80": [1.33, 1.05, -1.35], "Si77": [-1.05, -1.33, -1.35], "Si95": [-1.32, 1.99, 1.58], "Si82": [-2.6, -2.63, 0.01], "Si88": [2.67, 2.57, -0.04], "Si66": [-2.51, -0.07, -2.76], "Si101": [0.35, -2.87, 2.4], "Si71": [0.09, 2.57, -2.75], "Si102": [3.08, -0.49, 2.21], "Si98": [-2.76, 0.58, 2.62], "Si84": [-2.63, 2.83, -0.15], "Si70": [2.81, -0.09, -2.8], "Si69": [0.06, -2.79, -2.84], "Si86": [2.76, -2.86, -0.38], "Si90": [-3.84, -1.08, 1.4], "O203": [-1.95, -0.06, 3.87], "Si103": [0.03, 3.21, 3.03]}}, {"charge": "−1", "net_spin_moment_mu_B": 0, "atoms": [{"atom": "C209", "bonds_angstrom": {"H210": 1.118, "Si94": 1.926, "Si77": 1.943, "Si80": 1.951}, "bond_angles_degrees": [99.6, 101.2, 103.2, 114.5, 114.8, 119.4], "iao_charge": -0.86}, {"atom": "H210", "bonds_angstrom": {"C209": 1.118}, "iao_charge": 0.17}], "new_bonds_angstrom": {"Si77–C209": 1.94, "Si80–C209": 1.95, "Si94–C209": 1.93, "C209–H210": 1.12}, "largest_move_of_a_host_atom_angstrom": {"within 5 Å": 0.42, "beyond": 0.22}, "localised_orbitals": [{"eV": 0.56, "spin": "both", "filling": 1.0, "share_on_the_near_atoms": 0.67, "largest_shares": {"Si95": 0.34, "H210": 0.11, "Si98": 0.05, "Si103": 0.05}}], "included_correction_for_periodic_images_eV": 0.03}], "hydrogen's_vibrations_in_r²SCAN": {"charge": "0", "stretches_with_only_that_bond's_atoms_moving_per_cm": [{"bond": "C209–H210", "length_angstrom": 1.114, "with_H": {"harmonic": 2690, "anharmonic_fundamental": 2402}, "with_D": {"harmonic": 1975, "anharmonic_fundamental": 1827}}], "harmonic_modes_of_its_H_with_all_other_atoms_held_per_cm": [934, 936, 2588], "their_zero_point_energy_eV": {"H": 0.276, "D": 0.195}}, "higher_forms_with_the_passivant": {"charge +1": {"HSE06": [{"eV_higher": 0.22, "net_spin_moment_mu_B": 0, "new_bonds_angstrom": {"Si77–C209": 1.97, "Si80–C209": 1.97, "Si90–Si95": 2.63, "Si94–C209": 1.97, "Si98–O108": 1.63, "C209–H210": 1.12}, "broken_bonds_angstrom": {"Si90–O108": 3.24, "Si95–Si98": 3.11}}], "r²SCAN": [{"eV_higher": 0.1, "net_spin_moment_mu_B": 0, "new_bonds_angstrom": {"Si77–C209": 1.97, "Si80–C209": 1.97, "Si90–Si95": 2.6, "Si94–C209": 1.98, "Si98–O108": 1.63, "C209–H210": 1.14}, "broken_bonds_angstrom": {"Si90–O108": 3.24, "Si95–Si98": 3.19}}, {"eV_higher": 0.13, "net_spin_moment_mu_B": 0, "new_bonds_angstrom": {"Si77–C209": 2.06, "Si80–C209": 1.98, "Si94–C209": 1.96, "Si94–H210": 1.49, "Si95–C209": 2.02, "Si101–O174": 1.81}, "broken_bonds_angstrom": {"Si94–Si101": 3.93}}, {"eV_higher": 0.23, "net_spin_moment_mu_B": 0, "new_bonds_angstrom": {"Si80–C209": 1.97, "Si94–C209": 2.01, "Si95–C209": 2.01, "C209–H210": 1.12}}, {"eV_higher": 0.31, "net_spin_moment_mu_B": 0, "new_bonds_angstrom": {"Si77–C209": 1.89, "Si80–C209": 1.89, "Si94–C209": 1.88, "Si95–H210": 1.49}}, {"eV_higher": 0.38, "net_spin_moment_mu_B": 0, "new_bonds_angstrom": {"Si77–C209": 2.07, "Si80–C209": 2.01, "Si94–C209": 1.95, "Si94–H210": 1.59, "Si95–C209": 2.05, "Si101–H210": 1.7}, "broken_bonds_angstrom": {"Si94–Si101": 3.22}}, {"eV_higher": 0.46, "net_spin_moment_mu_B": 0, "new_bonds_angstrom": {"Si77–C209": 2.02, "Si80–C209": 1.97, "Si95–C209": 2.0, "C209–H210": 1.11}}, {"eV_higher": 0.62, "net_spin_moment_mu_B": 0, "new_bonds_angstrom": {"Si77–C209": 1.96, "Si77–H210": 1.64, "Si80–C209": 2.02, "Si82–H210": 1.64, "Si94–C209": 2.03, "Si95–C209": 2.06}, "broken_bonds_angstrom": {"Si77–Si82": 3.26}}, {"eV_higher": 1.29, "net_spin_moment_mu_B": 0, "new_bonds_angstrom": {"Si77–C209": 2.02, "Si80–C209": 1.98, "Si94–C209": 1.99, "Si94–H210": 1.5, "Si95–C209": 2.04}, "broken_bonds_angstrom": {"Si86–Si94": 3.24}}]}, "charge 0": {"r²SCAN": [{"eV_higher": 0.25, "net_spin_moment_mu_B": 1, "new_bonds_angstrom": {"Si77–C209": 1.96, "Si80–C209": 1.96, "Si90–Si95": 2.58, "Si94–C209": 1.95, "Si98–O108": 1.64, "C209–H210": 1.12}, "broken_bonds_angstrom": {"Si90–O108": 3.26, "Si95–Si98": 3.27}}, {"eV_higher": 0.45, "net_spin_moment_mu_B": 1, "new_bonds_angstrom": {"Si77–C209": 1.91, "Si80–C209": 1.91, "Si94–C209": 1.9, "Si95–H210": 1.49}}, {"eV_higher": 0.67, "net_spin_moment_mu_B": 1, "new_bonds_angstrom": {"Si77–C209": 2.0, "Si80–C209": 1.96, "Si90–Si95": 2.35, "Si94–C209": 1.95, "Si98–Si103": 2.46, "C209–H210": 1.11}, "broken_bonds_angstrom": {"Si90–Si98": 3.68, "Si95–Si103": 3.91}}, {"eV_higher": 0.92, "net_spin_moment_mu_B": 1, "new_bonds_angstrom": {"Si77–C209": 2.01, "Si80–C209": 1.97, "Si94–C209": 1.95, "Si94–H210": 1.48, "Si95–C209": 2.0, "Si101–O174": 1.64}, "broken_bonds_angstrom": {"Si94–Si101": 3.89, "Si105–O174": 3.02}}, {"eV_higher": 1.12, "net_spin_moment_mu_B": 1, "new_bonds_angstrom": {"Si77–C209": 2.01, "Si94–C209": 1.98, "Si95–C209": 2.02, "C209–H210": 1.11}}, {"eV_higher": 1.3, "net_spin_moment_mu_B": 1, "new_bonds_angstrom": {"Si77–C209": 2.02, "Si80–C209": 1.98, "Si94–C209": 2.0, "Si95–C209": 1.98, "Si95–H210": 1.52}, "broken_bonds_angstrom": {"Si95–Si103": 3.68}}, {"eV_higher": 1.45, "net_spin_moment_mu_B": 1, "new_bonds_angstrom": {"Si77–C209": 2.01, "Si80–C209": 1.97, "Si94–C209": 2.02, "Si94–H210": 1.53, "Si95–C209": 2.04}, "broken_bonds_angstrom": {"Si86–Si94": 2.83}}]}, "charge −1": {"r²SCAN": [{"eV_higher": 0.42, "net_spin_moment_mu_B": 0, "new_bonds_angstrom": {"Si77–C209": 1.86, "Si80–C209": 1.86, "Si94–C209": 1.86, "Si95–H210": 1.5}}, {"eV_higher": 0.54, "net_spin_moment_mu_B": 0, "new_bonds_angstrom": {"Si77–C209": 1.99, "Si80–C209": 1.94, "Si95–C209": 1.95, "C209–H210": 1.13}}, {"eV_higher": 0.58, "net_spin_moment_mu_B": 0, "new_bonds_angstrom": {"Si80–C209": 1.96, "Si94–C209": 1.97, "Si95–C209": 1.96, "C209–H210": 1.13}}, {"eV_higher": 0.93, "net_spin_moment_mu_B": 0, "new_bonds_angstrom": {"Si77–C209": 1.98, "Si80–C209": 1.96, "Si94–C209": 2.01, "Si95–C209": 2.08, "Si95–H210": 1.58}}, {"eV_higher": 1.12, "net_spin_moment_mu_B": 0, "new_bonds_angstrom": {"Si77–C209": 2.05, "Si77–H210": 1.62, "Si80–C209": 1.98, "Si94–C209": 1.98, "Si95–C209": 2.04}}]}}, "charges_tried_and_not_held_with_the_passivant": {"r²SCAN": {"−2": "an electron lay in the stack's own empty states, wholly or in part", "−3": "an electron lay in the stack's own empty states, wholly or in part"}}, "run_times": ["r²SCAN relaxation in our DFT code, 31 runs (208 to 209 atoms): 37 to 818 s each on 16 vCPUs (AMD EPYC, Intel Xeon).", "search of the defect's forms with the learned potential PET-MAD, 6 runs (208 to 209 atoms): 206 to 625 s each on 16 vCPUs (AMD EPYC, Intel Xeon).", "r²SCAN single point with a search for lower states in our DFT code, 4 runs (208 to 209 atoms): 67 to 288 s each on 16 vCPUs (AMD EPYC, Intel Xeon).", "r²SCAN rough single points on the proposed forms in our DFT code, 18 runs (208 to 209 atoms): 23 to 121 s each on 16 vCPUs (AMD EPYC, AMD EPYC 9755, Intel Xeon, Intel Xeon 6975P-C).", "r²SCAN relaxation in our DFT code, 54 runs (208 to 209 atoms): 10 to 17 s each on one H100.", "relaxations with a learned potential, and not DFT, 14 runs (208 to 209 atoms): 4 to 12 s each on one shared H100.", "r²SCAN single point with a search for lower states in our DFT code, 5 runs (208 to 209 atoms): 10 to 13 s each on one H100.", "HSE06 relaxation in our DFT code (208 atoms): 17 s on one H200.", "HSE06 single point with a search for lower states in our DFT code (208 atoms): 27 s on one H200.", "HSE06 relaxation in our DFT code, 5 runs (208 to 209 atoms): 13 to 20 s each on one H100.", "HSE06 single point with a search for lower states in our DFT code, 4 runs (208 to 209 atoms): 26 to 29 s each on one H100.", "HISS single point with a search for lower states in our DFT code, 4 runs (208 to 209 atoms): 40 to 42 s each on one H100.", "HISS single point with a search for lower states in our DFT code (208 atoms): 50 s on one H200.", "TASK single point with a search for lower states in our DFT code, 4 runs (208 to 209 atoms): 10 to 13 s each on one H100.", "TASK single point with a search for lower states in our DFT code (208 atoms): 72 s on 16 vCPUs (AMD EPYC).", "r²SCAN displacements of hydrogen in our DFT code (209 atoms): 895 s on 16 vCPUs (AMD EPYC 9755).", "HSE06 relaxation in our DFT code, 4 runs (209 atoms): 317 to 896 s each on 16 vCPUs (Intel Xeon, Intel Xeon 6975P-C, Intel Xeon Platinum 8488C).", "HSE06 single point with a search for lower states in our DFT code, 3 runs (209 atoms): 700 to 925 s each on 16 vCPUs (AMD EPYC)."]}